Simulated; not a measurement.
{"formula": "Rb3YPu2S6", "space_group": "C2/m", "property": "electric field gradients and quadrupole couplings", "method": {"name": "r²SCAN+rVV10", "program": "dft", "known_error": "In our tests on 74 crystals, none a known magnet or with a U, 83 quadrupole couplings lay typically 10% from the measured ones, but small ones can be far off, and in four salts with nearly degenerate d orbitals Fe's Mössbauer splittings were mostly 1.6 to 3 times too large."}, "notes": ["The gradients are for atoms at rest. Vzz is the tensor's principal value of largest size. A coupling is the size of eQVzz/h, for the isotope's tabulated quadrupole moment Q (Stone, IAEA, INDC(NDS)-0833, 2021). A site's number counts its element's sites in the structure's order.", "Spin–orbit coupling is left out, which can move the gradients at and beside Pu. In our tests it moved some heavy elements' by next to nothing, and Bi's in Bi₂Se₃ by over half.", "The remaining notes are on the crystal's structure and ground state.", "A partly filled 5f shell has several states in r²SCAN, and a calculation can end in one that is up to 0.1 eV per atom above the lowest, with another gap and another ranking of the magnetic orders.", "r²SCAN puts the filled 5f levels of plutonium too high and the empty ones too low, so the real gap may be much wider than r²SCAN's.", "With spin–orbit coupling a gap in r²SCAN+rVV10 is usually too narrow, so it needn't be nearer the real one than the gap without.", "r²SCAN+rVV10 can choose the wrong magnetic order, or give one to a crystal that really has none."], "caution": "Some of these results are doubtful; see the notes after them.", "values": {"sites": {"Rb1": {"Vzz_1e21_V_per_m2": -6.21, "asymmetry": 0.03, "Vzz_axis": "at 44° to its shortest bond (to S)", "isotope": "87Rb", "quadrupole_coupling_size_MHz": 20.0, "highest_NQR_line_MHz": 10.0}, "Rb2": {"Vzz_1e21_V_per_m2": -6.17, "asymmetry": 0.01, "Vzz_axis": "at 44° to its shortest bond (to S)", "isotope": "87Rb", "quadrupole_coupling_size_MHz": 19.9, "highest_NQR_line_MHz": 9.96}, "Y": {"Vzz_1e21_V_per_m2": 2.28, "asymmetry": 0.03}, "Pu": {"Vzz_1e21_V_per_m2": null}, "S1": {"Vzz_1e21_V_per_m2": -0.71, "asymmetry": 0.85, "isotope": "33S", "quadrupole_coupling_size_MHz": 1.2, "highest_NQR_line_MHz": 0.666}, "S2": {"Vzz_1e21_V_per_m2": -0.91, "asymmetry": 0.44, "isotope": "33S", "quadrupole_coupling_size_MHz": 1.53, "highest_NQR_line_MHz": 0.788}}}, "structure": {"cell": {"a": 7.144, "b": 12.376, "c": 7.944, "beta": 107.38}, "sites": [["Rb", "2a", 0, 0, 0], ["Rb", "4g", 0, 0.3327, 0], ["Y", "2d", 0, 0.5, 0.5], ["Pu", "4h", 0, 0.1666, 0.5], ["S", "4i", 0.2369, 0, 0.695], ["S", "8j", 0.2292, 0.3359, 0.6948]], "relaxed_in": "r²SCAN+rVV10", "starting_structure": "a calculated one from the Alexandria database"}, "ground_state": {"method": "r²SCAN+rVV10", "program": "dft", "energy_above_hull_meV_per_atom": 0, "magnetic_order": "antiferromagnetic"}, "notes_on_the_results": {"notes": ["In 10²¹ V/m², Vzz comes out as +15.4 (asymmetry 0.40) at Pu. That isn't given as a value, since the f shell may be partly filled, and this calculation can't be relied on for which of its orbitals are filled.", "The gradients are those of the magnetic state, whose order, uneven filling of the orbitals or slight distortion can give a site a gradient or an asymmetry that the structure's symmetry forbids. Where it makes a site's atoms differ, the largest is given. Vzz runs from −0.71 to +0.38 at S1 and from −0.91 to −0.31 at S2. An NQR line leaves out the hyperfine field of that order, which would split it.", "Where the asymmetry is near 1, Vzz's sign and axis say little.", "The remaining notes are on the crystal's structure and ground state.", "The ground state's moments on plutonium are the spins alone, without the orbital moments that spin–orbit coupling brings. The real moments on plutonium, and their order, may be quite different, or they may vanish.", "In its magnetic order, a distortion shifts atoms by up to 0.02 Å, which is averaged out in the structure that is given.", "The ground state's band edges weren't searched for again with spin–orbit coupling, so its gap with that may be too wide."]}, "run_times": {"this_property": ["r²SCAN+rVV10 single point with electric field gradients (48 atoms, 48 k-points, spin-polarised): 16 min on 32 vCPUs (Intel Xeon)."]}}